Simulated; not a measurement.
{"material": "amorphous Si₄₉Al₃₄Ca₁₇ oxide", "nominal_atomic_percent": {"Al": 12.78, "Ca": 6.39, "O": 62.41, "Si": 18.42}, "how_its_cells_were_made": "The learned potential PET-MAD-S 1.6 cooled 6 melts of about 97 atoms (starting temperature 3800 to 4400 K) at 84 to 96 K/ps, with its pressure corrected to DFT's, to 45% of their starting temperature, and then to 300 K in a few ps. VASP, in r²SCAN+rVV10 without spin, then relaxed each glass's atoms and volume at 0 K. Springs kept the hot anions from pairing. So fast a quench leaves more disorder than a real glass has, and the composition may really crystallise or unmix.", "cell": "Number 5 of 6. One cell's values scatter about the glass's.", "atoms_in_the_cell": {"Al": 12, "Ca": 6, "O": 60, "Si": 18}, "structure": {"method": "A learned potential's quench, last relaxed in r²SCAN+rVV10 by our DFT code.", "cubic_cell_side_angstrom": 10.791, "positions_angstrom": {"Al": [[9.85, 3.01, 7.79], [7.14, 0.48, 3.64], [6.15, 1.7, 0.99], [7.34, 2.93, 5.8], [0.48, 6.58, 0.62], [8.53, 2.87, 2.92], [5.63, 8.05, 0.19], [4.21, 6.72, 7.16], [9.01, 2.98, 10.74], [1.83, 9.37, 4.15], [4.35, 4.19, 9.04], [4.65, 1.68, 7.33]], "Ca": [[0.37, 1.83, 5.23], [3.51, 0.35, 9.91], [8.08, 9.61, 1.18], [6.59, 4.83, 1.09], [2.37, 5.56, 4.15], [1.38, 6.04, 8.36]], "O": [[8.61, 4.58, 2.99], [10.28, 6.72, 9.97], [6.41, 6.58, 10.42], [9.87, 6.11, 4.74], [3.11, 6.34, 1.87], [9.04, 2.91, 6.26], [6.39, 1.65, 10.03], [0.99, 7.88, 4.56], [8.69, 10.39, 3.35], [6.5, 4.43, 5.53], [10.15, 10.74, 1.33], [9.98, 1.9, 3.21], [4.33, 1.38, 0.83], [5.47, 3.13, 1.93], [1.94, 3.27, 4.8], [1.32, 5.82, 6.11], [6.29, 8.16, 1.84], [1.8, 0.59, 0.38], [5.99, 5.91, 3.31], [3.49, 5.39, 8.08], [1.61, 5.38, 10.76], [6.64, 0.34, 1.98], [8.78, 4.7, 10.69], [10.34, 4.54, 8.51], [6.11, 4.41, 8.99], [2.8, 3.68, 1.71], [4.25, 2.19, 5.78], [8.6, 8.65, 8.44], [4.23, 4.8, 10.71], [7.72, 0.18, 8.41], [2.89, 8.83, 2.86], [0.59, 10.62, 3.79], [8.15, 5.97, 8.48], [3.95, 8.41, 0.36], [4.24, 10.78, 7.61], [1.37, 8.04, 0.81], [2.55, 10.09, 5.58], [6.33, 9.15, 7.18], [4.24, 4.17, 4.09], [8.5, 8.9, 5.79], [7.43, 2.18, 4.14], [4.42, 6.25, 5.46], [10.54, 2.3, 0.19], [1.86, 10.36, 8.15], [6.48, 10.62, 5.06], [6.5, 9.26, 9.99], [6.4, 8.09, 4.59], [0.34, 1.78, 7.63], [10.49, 0.07, 9.59], [8.31, 7.16, 2.87], [10.64, 6.09, 2.17], [8.6, 2.53, 9.01], [6.48, 2.12, 7.29], [10.47, 7.57, 6.95], [7.9, 2.58, 1.26], [3.27, 8.21, 7.37], [3.56, 1.79, 3.3], [5.77, 6.84, 7.89], [10.31, 10.21, 7.03], [3.97, 2.52, 8.68]], "Si": [[7.23, 1.67, 8.7], [3.94, 2.5, 1.9], [3.04, 9.79, 7.08], [7.18, 9.45, 8.53], [9.46, 8.82, 7.08], [0.38, 0.23, 8.14], [6.58, 5.94, 8.9], [0.28, 0.77, 0.18], [9.41, 5.96, 3.19], [6.9, 9.2, 5.66], [2.83, 8.02, 1.49], [5.37, 5.18, 4.7], [2.94, 5.04, 0.83], [3.44, 2.79, 4.57], [9.37, 5.52, 9.41], [6.72, 7.37, 3.19], [0.26, 6.87, 5.57], [10.1, 0.28, 2.94]]}}, "density": {"method": "The volume that VASP's r²SCAN+rVV10 gave after the learned potential's quench.", "known_error": "It was 4% from the measured density (root mean square) in 45 oxide glasses and dense films.", "g_per_cm3": 2.68}, "thermal_conductivity": {"method": "Calculated by the harmonic theory of Allen and Feldman, in r²SCAN+rVV10 without spin, by our plane-wave PAW DFT code. That relaxed the cell's atoms again at its volume, to 0.003 eV/Å, and found its force constants by perturbation theory, at 500 eV and Γ. They were interpolated to 4×4×4 wavevectors, with the long-ranged forces of the Born charges. A mode's diffusivity sums its couplings to the others by the heat flux, and we gave that sum's delta function a Gaussian's standard deviation of 1.5 meV, which is four spacings of the lower half of the modes. The modes have Bose–Einstein statistics, and the structure is frozen at every temperature. Anharmonicity, the long free paths of sound waves, any electrons' heat and a film's interfaces are left out.", "known_error": "It usually reads low, and it failed its check on films. For about 55 bulk oxide glasses at room temperature, it gave a median 0.8 of the measured value, and 0.65 to 1.1 for eight in ten. About a quarter of those were measured as diffusivities, which we multiplied by our own heat capacities. For 19 oxide and nitride films the median was 0.8 too, but that range was 0.5 to 1.6, and it predicted the changes between one laboratory's films no better than assuming none. In–Zn and In–Ga–Zn oxides read 0.45 to 0.75, and no oxide of Hf or Zr could be checked. Other temperatures are nearly unchecked, and the cold values can be much lower still, as Si₃N₄'s was at 100 K.", "at_300_k_w_per_m_k": 0.93, "along_x_y_and_z_at_300_k_w_per_m_k": [0.863, 0.912, 1.02], "by_temperature_w_per_m_k": {"100 K": 0.45, "150 K": 0.637, "200 K": 0.768, "250 K": 0.861, "300 K": 0.93, "400 K": 1.02, "500 K": 1.08, "600 K": 1.11}}, "dielectric_response": {"method": "Perturbation theory in r²SCAN+rVV10 by our DFT code, on a shifted 2×2×2 mesh, with the ions' part from the harmonic modes at Γ. One soft mode can dominate that part in a cell.", "known_error": "These weren't themselves checked against measurements. In 356 oxide cells both constants were a median 2% above those of a method in VASP, whose static constant erred by about 25% against measured oxides. That one was 1.6 to 1.8 times too high for five of nine films with much La or Zr, and only 0.4 to 0.6 of the four highest measured constants, those of Nb₂O₅, SrTa₂O₆, LaLuO₃ and a bismuth borate.", "electronic_dielectric_constant": 2.5, "static_dielectric_constant": 6.8, "mean_born_charges_e": {"Al": 2.66, "Ca": 2.37, "O": -1.7, "Si": 3.11}}, "run_times": ["r²SCAN+rVV10 relaxation, perturbation theory with a field and Allen–Feldman sums in our DFT code (96 atoms): 359 s on 16 vCPUs (AMD EPYC)."]}